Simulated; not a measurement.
{"formula": "ZrFe4P12", "space_group": "Im-3", "property": "plasma frequency and Fermi velocity", "method": {"name": "r²SCAN", "program": "The DFT code and BoltzTraP2 26.3.1", "known_error": "In our tests on 28 metals, its plasma frequencies missed the measured ones by 13% in the median and were mostly too high, most of all in the magnets Fe and FeSn, at 1.7 and 2.6 times the measured."}, "notes": ["BoltzTraP2 interpolated the bands from 148 irreducible k-points. The sums over the Fermi surface are at 300 K, without spin–orbit coupling. The plasma frequency is Drude's, unscreened. All electrons are taken to have one mean free path λ, which isn't calculated. Correlations that make electrons heavier are left out.", "The remaining notes are on the crystal's structure and ground state.", "r²SCAN puts the magnetic metals Cr, Fe and Co too low in energy beside many of their compounds, so one that has been made can seem unstable, most of all where that element is among its competing phases."], "caution": "Some of these results are doubtful; see the notes after them.", "structure": {"cell": {"a": 7.72}, "sites": [["Zr", "2a", 0, 0, 0], ["Fe", "8c", 0.25, 0.25, 0.25], ["P", "24g", 0, 0.1485, 0.3479]], "relaxed_in": "r²SCAN", "starting_structure": "a calculated one from the Alexandria database"}, "values": {"plasma_frequency_eV": 0.89, "rms_fermi_velocity_1e5_m_per_s": 2.35, "resistivity_times_mean_free_path_1e-16_ohm_m2": 205}, "ground_state": {"method": "r²SCAN", "program": "dft", "energy_above_hull_meV_per_atom": 68, "magnetic_order": "none"}, "notes_on_the_results": {"notes": ["On their own k-mesh, these sums have 0.075 states per eV and atom at the Fermi level.", "In this method it has few carriers, whose number rests on a slight overlap of the bands, so these figures are only rough."]}, "run_times": {"this_property": ["r²SCAN single point with band energies (17 atoms, 6×6×6 k-mesh, bands at 24 k-points): 29 s on 4 vCPUs (Intel Xeon).", "r²SCAN single point with band energies, 4 runs (17 atoms, 6×6×6 k-mesh): from 14 s (bands at 148 k-points) to 37 s (bands at 320 k-points) on 16 vCPUs (Intel Xeon), summing to 96 s.", "BoltzTraP2, band interpolation and Boltzmann transport, 3 runs (17 atoms, 4 bands): from 3 s (24 irreducible k-points) to 3 s (148 irreducible k-points) on 4 vCPUs (Intel Xeon), summing to 9 s.", "Together these used 28 vCPU-minutes."]}}